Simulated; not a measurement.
{"formula": "Sc6Mn2Ga", "space_group": "Immm", "property": "relaxed structure and formation energy", "method": {"name": "r²SCAN", "program": "dft", "known_error": "On magnetic metals in our tests, it missed measured formation enthalpies by 0.08 eV per atom and volumes by 2% on average. Its competing phases and elements may have used any of our builds. Put on one zero, their energies agreed within 0.13 meV per atom in nine of ten, but about one magnetic run in fifty ended in another state."}, "notes": ["A learned potential took the relaxation's first steps, and DFT finished it. No distortion of lower symmetry was looked for, except any that an order of spins or orbitals brings, so the crystal may be unstable against one.", "The hull is built from a list of measured and predicted phases of these elements, in the same method. Most of those were relaxed by a learned potential and then loosely by DFT, which in a few left the potential's cell as it was.", "In our tests the cohesive energies of 22 transition metals missed by 0.4 eV per atom on average, and a compound carries its elements' errors in proportion.", "The states at the Fermi level are averaged over about 0.1 eV.", "A label such as Sc1 counts that element's sites, in the structure's order.", "The formation energy is relative to hcp Sc (ferromagnetic in r²SCAN, unlike the real metal; the moments lower that metal by about 40 meV per Sc atom), antiferromagnetic δ-Mn (lower in r²SCAN than its usual form) and α-Ga.", "Our list of phases has no other structure of this formula, so none was compared.", "r²SCAN can give a metal moments that are too large, or that the real one lacks, and can choose the wrong order."], "caution": "Some of these results are doubtful; see the notes after them.", "structure": {"cell": {"a": 8.887, "b": 9.18, "c": 9.245}, "sites": [["Sc", "8l", 0, 0.2123, 0.1744], ["Sc", "8m", 0.3, 0, 0.2485], ["Sc", "8n", 0.3218, 0.2738, 0], ["Mn", "4e", 0.1449, 0, 0], ["Mn", "4i", 0, 0, 0.3677], ["Ga", "2b", 0, 0.5, 0.5], ["Ga", "2d", 0.5, 0, 0.5]], "relaxed_in": "r²SCAN", "before_relaxation": {"source": "a calculated one from the Alexandria database", "space_group": "Immm", "cell": {"a": 8.787, "b": 8.887, "c": 9.211}, "sites": [["Sc", "8l", 0, 0.2104, 0.1837], ["Sc", "8m", 0.2912, 0, 0.238], ["Sc", "8n", 0.3131, 0.2805, 0], ["Mn", "4e", 0.1251, 0, 0], ["Mn", "4i", 0, 0, 0.386], ["Ga", "2b", 0, 0.5, 0.5], ["Ga", "2d", 0.5, 0, 0.5]]}}, "values": {"formation_energy_eV_per_atom": -0.161, "energy_above_hull_meV_per_atom": 66, "cohesive_energy_eV_per_atom": 3.88, "band_gap_eV": 0.0, "states_at_fermi_level_per_eV_per_atom": 0.87, "unenhanced_sommerfeld_coefficient_mJ_per_K2_per_mol_of_atoms": 2.05, "density_g_per_cm3": 3.96, "volume_Å3_per_atom": 20.95, "magnetic_order": "ferromagnetic", "kind_of_order_is_decided_in_this_method": false, "net_moment_μB_per_formula_unit": 4.06, "dimensions_of_bonding": 3, "is_polar": false, "nearest_neighbours_Å": {"Mn–Mn": 2.45, "Sc–Mn": 2.64, "Sc–Ga": 2.91}, "neighbours": {"Sc1": "3 Mn (1 at 2.64 and 2 at 2.84 Å), 1 Ga at 3.09 Å and 9 Sc at 3.22 to 3.40 Å", "Sc2": "2 Mn at 2.68 and 2.88 Å, 2 Ga at 2.91 and 2.93 Å and 9 Sc at 3.26 to 3.56 Å", "Sc3": "3 Mn (2 at 2.88 and 1 at 2.97 Å), 2 Ga at 2.97 and 3.53 Å and 9 Sc at 3.17 to 3.41 Å", "Mn1": "1 Mn at 2.58 Å, 8 Sc (2 at 2.68, 4 at 2.84 and 2 at 2.97 Å) and 1 Ga at 3.16 Å", "Mn2": "1 Mn at 2.45 Å and 8 Sc (2 at 2.64 and 6 at 2.88 Å)", "Ga1": "8 Sc (4 at 2.91 and 4 at 2.97 Å) and 2 Mn at 3.16 Å", "Ga2": "12 Sc (4 at 2.93, 4 at 3.09 and 4 at 3.53 Å) [distorted icosahedron]"}, "lowest_mixture_of_other_formulas": [{"formula": "Sc2Ga", "space_group": "P6_3/mmc", "share_of_atoms": 0.333, "formation_energy_eV_per_atom": -0.543, "structure_is_by_analogy": true}, {"formula": "ScMn2", "space_group": "Fd-3m", "share_of_atoms": 0.333, "formation_energy_eV_per_atom": -0.138, "structure_is_by_analogy": true}, {"formula": "Sc", "share_of_atoms": 0.333}], "energy_above_that_mixture_meV_per_atom": 66}, "notes_on_the_results": {"notes": ["The magnetic order is undecided, since the lowest states are too close to rank with confidence."]}, "run_times": {"relaxation_and_ground_state": ["The learned potential PET-OMat, first guess at the structure, which DFT may not use (18 atoms): 8 s on 4 vCPUs (AMD EPYC).", "r²SCAN single point (18 atoms, 3×3×3 k-mesh, spin-polarised): 30 s on 4 vCPUs (AMD EPYC).", "r²SCAN single point, 25 runs (spin-polarised): from 13 s (18 atoms, 108 k-points, light settings) to 3.1 min (72 atoms, 64 k-points) on 16 vCPUs, summing to 24 min.", "r²SCAN relaxation, 5 runs (spin-polarised): from 48 s (18 atoms, 108 k-points, 9 steps) to 4.4 min (72 atoms, 24 k-points, 10 steps) on 16 vCPUs, summing to 9.8 min.", "r²SCAN single point (18 atoms, 108 k-points, spin-polarised, light settings): 15 s on 16 vCPUs (AMD EPYC).", "r²SCAN single point with band energies (18 atoms, 256 k-points, bands at 102 k-points, spin-polarised): 48 s on 16 vCPUs (AMD EPYC).", "Together these used 9.4 vCPU-hours."]}}